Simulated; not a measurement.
{"material": "amorphous SiO₂/largely crystalline HfO₂ with an oxide layer of 75% Nd and 25% Mo", "family": "dipole layers between amorphous silica and largely crystalline hafnia", "design": {"dopant": "Nd", "codopant": "Mo", "share": 25}, "added_cations_1e14_per_cm2": {"Mo": 1.81, "Nd": 5.44}, "method": "Learned potentials made this structure. NEP89 quenched the two films, and PET-MAD relaxed them, and then, with every mass set to 25 u, melted the middle of the stack at 5000 K, held it at 3200 K for 4.5 ps, cooled it to 1400 K in 9 ps and then to 100 K, and relaxed it. r²SCAN in our DFT code at 500 eV (PAW, Γ point, dipole correction) then relaxed it for up to 12 steps, towards 0.12 eV/Å. Atoms tagged 0 stayed where the potentials put them, and those tagged 2 moved as one body. The undoped stacks' and crystalline oxides' values were calculated beforehand in our DFT code, with the same PAW files. A threshold shift is the vacuum step of a blank, which is the same stack with a layer of HfO₂, less this stack's. The learned potential is poor for open 4f shells, so it melted La in place of Nd, and only the DFT relaxation tells the two apart. There Nd is trivalent, with its 4f electrons held in the core, so their levels are left out of the gap.", "check_against_measurements": "This method missed its check: for six elements, differences between mean shifts were 0.32 V off, where 0.25 was allowed and predicting no change gives 0.44. That supports a large change's direction, and not its size. The other quantities are unchecked. No measured shift was compared for Mo. No measured shift was compared for Nd.", "limits": "There is no silicon channel, gate metal or fixed charge, and the layer was put at the interface by hand. The potentials have no explicit long-range electrostatics. PET-MAD's energies favour large dipoles more than r²SCAN's do, so it probably exaggerates differences between layers. The slab's free faces can set its gap. The melt's height is fixed by an assumed volume for each oxide, which the added thickness mostly repeats.", "note": "This is one small glass. Its step scatters from glass to glass by 0.6 to 1.2 V, depending on the layer, so only the mean of many is a prediction. A state's shares are as our DFT code divides it among the atoms, and another division would give other shares.", "caution": "Some of these results are doubtful; see the notes after them.", "zero_of_the_shifts": "The blank only adds HfO₂ to HfO₂, which should shift nothing, yet its vacuum step lies 0.26 ± 0.05 V from that of the stack with no layer, for an unknown cause. So the zero of these shifts is unsure by about that much, and those from the blank were mostly more negative than the measured ones.", "threshold_shift_of_all_cells_V": {"mean": -0.444, "standard_error": 0.076, "cells": 126, "mean_from_the_stack_with_no_layer": -0.181}, "r2SCAN": {"vacuum_step_hafnia_less_silica_eV": -1.126, "slab_gap_eV": 2.536, "highest_filled_state_shares": {"O": 0.95, "Si": 0.02, "Hf": 0.01, "Nd": 0.02, "Mo": 0.0}, "lowest_empty_state_shares": {"O": 0.4, "Si": 0.0, "Hf": 0.02, "Nd": 0.02, "Mo": 0.56}, "threshold_shift_V": -0.77, "largest_force_left_eV_per_angstrom": 0.091, "dopants": {"Mo": {"effective_coordination_number": 3.96, "oxygen_bond_angstrom": 1.778, "share_of_its_oxygens_on_Si": 0.12, "share_of_its_oxygens_on_Hf": 0.38}, "Nd": {"effective_coordination_number": 4.91, "oxygen_bond_angstrom": 2.38, "share_of_its_oxygens_on_Si": 0.48, "share_of_its_oxygens_on_Hf": 0.3}}, "Si_O_Si_bridges": 39, "oxygens_on_one_Si": 18, "O_O_bonds": 0}, "structure_from_the_learned_potentials": {"cell_angstrom": [10.5, 10.5, 30.0], "elements": "O O O O Si Si O Si Si Si Si O O Si O O O O Si O O O Si O O O Si Si O Si Si Si Si O O O O Si O O O Si O Si O O O O Si O O O O O O Si Si O Si O O O O O Si O O O O Si O O Hf O O O O O O O O O O O O O O Hf O Hf O Hf O O Hf O O O O O Hf Hf O Hf O O O O O Hf O Hf Hf Hf O Hf O Hf O Hf O O O O O O Hf Hf Hf O Hf O O O Hf Hf Hf O O O O Hf Hf O O O Nd O Mo O O O O O Mo Nd O O Nd Nd O O O Nd Nd O O", "tags": "11100110101111110100100100100100010101110111101110000011010011101010010111211112112221122211221212112121222222211222121212121112221211212112111211111111111111111111111", "positions_angstrom": [[10.184, 2.621, 15.295], [2.051, 8.451, 12.233], [7.914, 3.598, 14.683], [1.158, 9.436, 7.388], [10.282, 9.322, 8.194], [8.812, 10.347, 12.899], [3.58, 3.515, 13.889], [3.871, 9.848, 6.702], [9.067, 2.644, 14.119], [7.702, 5.45, 6.653], [3.791, 0.197, 9.637], [3.672, 7.248, 10.357], [1.111, 6.587, 10.589], [6.551, 7.03, 12.581], [5.774, 8.525, 12.544], [0.92, 4.069, 11.037], [6.388, 6.367, 6.454], [10.332, 10.337, 12.163], [8.786, 3.986, 9.046], [4.925, 8.612, 6.532], [10.195, 4.843, 8.966], [4.45, 1.598, 9.023], [5.206, 7.167, 7.215], [0.136, 1.677, 10.491], [5.641, 7.363, 8.78], [8.546, 9.056, 5.614], [7.26, 9.202, 19.861], [4.771, 2.083, 7.51], [7.656, 3.997, 5.919], [1.014, 5.143, 9.809], [1.164, 9.407, 5.776], [3.706, 4.853, 8.11], [9.131, 0.048, 6.017], [4.756, 4.977, 9.348], [3.899, 6.18, 7.174], [8.729, 3.471, 10.561], [9.299, 10.493, 7.646], [5.134, 3.021, 17.77], [7.573, 10.249, 11.807], [8.942, 9.199, 14.007], [9.624, 7.906, 7.733], [0.681, 0.172, 10.762], [7.092, 10.245, 18.628], [10.181, 3.037, 11.236], [4.993, 10.104, 10.574], [0.422, 7.996, 5.368], [2.353, 0.286, 10.549], [5.98, 6.253, 11.251], [5.052, 6.458, 9.986], [3.931, 3.467, 7.278], [6.352, 2.299, 7.378], [4.395, 0.877, 6.467], [0.125, 0.099, 5.31], [2.744, 9.601, 5.517], [6.059, 6.3, 13.919], [0.632, 1.369, 15.891], [9.46, 7.758, 6.098], [7.68, 5.854, 17.307], [7.792, 2.586, 6.724], [8.871, 6.288, 5.878], [6.326, 1.881, 17.478], [8.146, 7.064, 12.404], [4.693, 0.639, 15.627], [8.246, 1.367, 5.735], [5.933, 10.038, 11.938], [8.867, 2.793, 7.936], [5.242, 0.599, 12.953], [2.251, 5.004, 8.809], [7.91, 5.144, 8.259], [2.44, 7.184, 11.375], [3.472, 9.816, 8.29], [0.098, 9.545, 9.754], [1.899, 2.696, 18.902], [3.216, 9.358, 21.01], [1.476, 9.429, 24.687], [0.409, 4.422, 18.701], [8.402, 1.211, 13.73], [1.623, 6.312, 17.106], [5.662, 5.838, 20.852], [6.718, 5.931, 24.69], [0.375, 5.933, 20.848], [2.99, 4.441, 19.033], [1.79, 7.678, 22.87], [9.534, 9.434, 24.637], [9.53, 5.938, 24.644], [8.302, 3.9, 19.015], [1.745, 0.751, 19.596], [5.571, 0.681, 24.258], [4.321, 4.188, 22.677], [8.163, 5.934, 23.168], [8.392, 9.534, 21.004], [4.54, 7.55, 20.395], [4.32, 0.681, 22.672], [7.046, 4.183, 22.874], [7.05, 5.772, 19.24], [7.045, 0.682, 22.874], [3.105, 5.945, 21.006], [4.276, 5.941, 24.635], [5.846, 9.095, 20.617], [3.341, 2.485, 20.988], [5.575, 4.182, 24.262], [4.256, 0.709, 20.396], [7.045, 7.683, 22.876], [4.332, 4.305, 20.575], [1.794, 0.681, 22.87], [9.573, 0.682, 22.684], [9.532, 2.432, 24.639], [6.719, 9.433, 24.69], [1.791, 4.185, 22.864], [2.908, 9.43, 23.154], [4.278, 9.434, 24.627], [10.299, 0.862, 20.716], [1.897, 9.256, 19.378], [0.328, 0.68, 24.265], [9.572, 4.185, 22.685], [5.57, 7.682, 24.262], [8.019, 7.837, 19.28], [0.329, 4.181, 24.265], [8.38, 5.884, 20.9], [0.326, 7.68, 24.268], [9.622, 6.889, 15.521], [1.475, 5.927, 24.688], [0.435, 9.385, 20.812], [1.475, 2.434, 24.681], [3.448, 6.068, 15.253], [2.994, 7.557, 19.017], [7.604, 1.917, 19.233], [2.911, 5.932, 23.156], [8.161, 9.433, 23.166], [4.278, 2.433, 24.626], [9.708, 4.183, 20.511], [6.719, 2.432, 24.686], [4.077, 10.02, 18.689], [6.624, 8.862, 16.343], [8.163, 2.432, 23.164], [9.696, 7.674, 20.593], [2.91, 2.434, 23.152], [6.002, 1.555, 20.358], [0.639, 2.725, 20.618], [9.573, 7.679, 22.684], [9.34, 0.955, 19.039], [1.672, 5.991, 19.309], [5.41, 10.185, 17.193], [4.32, 7.681, 22.674], [3.996, 8.468, 16.273], [3.932, 2.146, 18.456], [8.934, 8.886, 16.558], [4.971, 3.846, 16.41], [2.291, 7.825, 16.406], [5.543, 7.012, 18.647], [1.634, 8.143, 14.823], [10.078, 0.237, 16.29], [8.579, 2.387, 21.066], [1.315, 2.19, 17.119], [2.756, 5.055, 13.997], [10.127, 7.32, 13.313], [0.383, 7.686, 18.985], [1.703, 0.865, 14.782], [3.242, 10.061, 13.957], [5.73, 2.439, 14.627], [1.576, 9.186, 17.283], [5.702, 4.022, 18.984], [2.875, 5.932, 12.401], [5.77, 6.572, 16.138], [9.642, 4.879, 16.559], [9.903, 3.052, 12.798], [1.058, 4.974, 14.363]]}, "structure_after_r2SCAN": {"cell_angstrom": [10.5, 10.5, 30.0], "elements": "O O O O Si Si O Si Si Si Si O O Si O O O O Si O O O Si O O O Si Si O Si Si Si Si O O O O Si O O O Si O Si O O O O Si O O O O O O Si Si O Si O O O O O Si O O O O Si O O Hf O O O O O O O O O O O O O O Hf O Hf O Hf O O Hf O O O O O Hf Hf O Hf O O O O O Hf O Hf Hf Hf O Hf O Hf O Hf O O O O O O Hf Hf Hf O Hf O O O Hf Hf Hf O O O O Hf Hf O O O Nd O Mo O O O O O Mo Nd O O Nd Nd O O O Nd Nd O O", "tags": "11100110101111110100100100100100010101110111101110000011010011101010010111211112112221122211221212112121222222211222121212121112221211212112111211111111111111111111111", "positions_angstrom": [[10.452, 2.141, 15.211], [2.198, 8.308, 12.271], [8.229, 3.334, 14.783], [1.158, 9.436, 7.388], [10.282, 9.322, 8.194], [8.884, 10.144, 12.834], [4.134, 3.262, 13.671], [3.871, 9.848, 6.702], [9.281, 2.34, 14.117], [7.702, 5.45, 6.653], [3.837, 0.171, 9.63], [3.776, 7.106, 10.426], [1.188, 6.461, 10.723], [6.805, 6.882, 12.439], [5.944, 8.348, 12.381], [0.96, 3.928, 10.987], [6.388, 6.367, 6.454], [10.414, 10.199, 12.149], [8.786, 3.986, 9.046], [4.925, 8.612, 6.532], [10.188, 4.864, 9.007], [4.45, 1.598, 9.023], [5.206, 7.167, 7.215], [0.152, 1.55, 10.443], [5.641, 7.363, 8.78], [8.546, 9.056, 5.614], [7.637, 8.679, 19.707], [4.771, 2.083, 7.51], [7.656, 3.997, 5.919], [1.032, 5.079, 9.838], [1.164, 9.407, 5.776], [3.706, 4.853, 8.11], [9.131, 0.048, 6.017], [4.807, 4.924, 9.298], [3.899, 6.18, 7.174], [8.77, 3.401, 10.546], [9.299, 10.493, 7.646], [5.496, 2.5, 17.625], [7.69, 10.119, 11.691], [9.014, 8.983, 13.924], [9.624, 7.906, 7.733], [0.755, 0.079, 10.756], [7.5, 9.717, 18.468], [10.216, 2.906, 11.191], [5.085, 10.029, 10.477], [0.422, 7.996, 5.368], [2.413, 0.216, 10.542], [6.171, 6.089, 11.141], [5.154, 6.375, 9.966], [3.931, 3.467, 7.278], [6.352, 2.299, 7.378], [4.395, 0.877, 6.467], [0.125, 0.099, 5.31], [2.744, 9.601, 5.517], [6.352, 6.17, 13.794], [0.919, 0.857, 15.741], [9.46, 7.758, 6.098], [8.09, 5.424, 17.155], [7.792, 2.586, 6.724], [8.871, 6.288, 5.878], [6.699, 1.374, 17.339], [8.385, 6.947, 12.184], [5.08, 0.208, 15.523], [8.246, 1.367, 5.735], [6.056, 9.875, 11.809], [8.867, 2.793, 7.936], [5.369, 0.368, 12.881], [2.251, 5.004, 8.809], [7.91, 5.144, 8.259], [2.571, 7.006, 11.46], [3.472, 9.816, 8.29], [0.144, 9.468, 9.747], [2.254, 2.165, 18.723], [3.594, 8.806, 20.838], [1.862, 8.896, 24.522], [0.731, 3.913, 18.499], [8.449, 0.997, 13.695], [1.877, 5.824, 16.942], [6.028, 5.322, 20.682], [7.104, 5.398, 24.524], [0.743, 5.414, 20.662], [3.331, 3.913, 18.872], [2.176, 7.146, 22.705], [9.92, 8.901, 24.472], [9.916, 5.405, 24.479], [8.639, 3.378, 18.863], [2.141, 0.23, 19.466], [5.957, 0.148, 24.093], [4.707, 3.655, 22.512], [8.549, 5.401, 23.002], [8.77, 9.017, 20.843], [4.899, 7.025, 20.201], [4.706, 0.148, 22.507], [7.432, 3.65, 22.709], [7.42, 5.232, 19.07], [7.431, 0.149, 22.708], [3.466, 5.438, 20.824], [4.662, 5.408, 24.47], [6.232, 8.539, 20.459], [3.719, 1.969, 20.83], [5.961, 3.65, 24.096], [4.617, 0.185, 20.249], [7.431, 7.15, 22.711], [4.682, 3.796, 20.41], [2.18, 0.148, 22.705], [9.959, 0.15, 22.518], [9.918, 1.899, 24.473], [7.105, 8.9, 24.524], [2.177, 3.652, 22.699], [3.294, 8.897, 22.988], [4.664, 8.901, 24.462], [10.696, 0.338, 20.564], [2.258, 8.738, 19.215], [0.714, 0.148, 24.1], [9.958, 3.652, 22.52], [5.956, 7.149, 24.097], [8.39, 7.324, 19.116], [0.715, 3.649, 24.1], [8.749, 5.358, 20.729], [0.712, 7.147, 24.103], [9.968, 6.551, 15.283], [1.861, 5.394, 24.523], [0.817, 8.856, 20.668], [1.861, 1.902, 24.516], [3.856, 5.623, 15.294], [3.344, 7.034, 18.795], [7.99, 1.387, 19.078], [3.297, 5.4, 22.991], [8.547, 8.9, 23.001], [4.664, 1.9, 24.461], [10.075, 3.661, 20.329], [7.105, 1.899, 24.52], [4.473, 9.488, 18.548], [6.985, 8.357, 16.228], [8.549, 1.899, 22.999], [10.068, 7.153, 20.429], [3.296, 1.901, 22.986], [6.377, 0.986, 20.182], [1.016, 2.217, 20.446], [9.959, 7.146, 22.518], [9.73, 0.426, 18.896], [2.016, 5.463, 19.104], [5.784, 9.708, 17.059], [4.706, 7.148, 22.509], [4.371, 8.044, 16.096], [4.291, 1.617, 18.292], [9.238, 8.376, 16.506], [5.332, 3.351, 16.283], [2.671, 7.322, 16.292], [5.891, 6.468, 18.468], [2.008, 7.633, 14.72], [10.383, -0.29, 16.133], [8.956, 1.858, 20.903], [1.651, 1.618, 16.974], [3.159, 4.683, 13.967], [10.332, 7.305, 13.178], [0.721, 7.197, 18.813], [1.99, 0.406, 14.619], [3.613, 9.606, 14.0], [6.059, 2.03, 14.521], [1.961, 8.713, 17.131], [6.051, 3.493, 18.84], [3.002, 5.757, 12.481], [6.159, 6.158, 16.024], [10.032, 4.512, 16.347], [10.003, 2.827, 12.763], [1.555, 4.308, 14.467]]}, "notes_on_the_results": {"known_limit": "Where our DFT code holds a lanthanide's 4f shell in the core, it uses pslibrary's PAW files with an added f projector. That projector was set by agreement with VASP, so a repeat in VASP isn't wholly independent. "}, "run_times": ["melt and quench of 2 cells with the learned potential PET-MAD, 64 runs (167 atoms): 3,159 to 6,174 s each on 4 vCPUs (AMD EPYC).", "r²SCAN relaxation in our DFT code, 128 runs (167 atoms): 173 to 892 s each on 16 vCPUs (AMD EPYC, Intel Xeon).", "HSE06 single point in our DFT code, 4 runs (167 atoms): 528 to 905 s each on 16 vCPUs (AMD EPYC)."]}